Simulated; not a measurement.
{"formula": "Li2BaP2O7", "space_group": "C2/c", "property": "band gap", "method": {"name": "HSE06, without phonons or spin–orbit coupling, but for the values that name the coupling", "program": "dft"}, "notes": ["Coordinates of k are in the reciprocal axes of the conventional cell."], "values": {"band_gap_eV": 7.43, "gap_type": "indirect", "valence_top_at": "zone-boundary point k = (0.5, 0.5, −0.5)", "conduction_bottom_at": "Γ", "least_direct_gap_eV": 7.56, "least_direct_gap_at": "Γ", "band_gap_with_spin_orbit_eV": 7.43}, "structure": {"cell": {"a": 7.095, "b": 12.13, "c": 13.855, "beta": 90.73}, "sites": [["Li", "4e", 0, 0.232, 0.25], ["Li", "4e", 0, 0.7665, 0.25], ["Li", "8f", 0.036, 0.2332, 0.5095], ["Ba", "8f", 0.1833, 0.0268, 0.1206], ["P", "8f", 0.1788, 0.3948, 0.62], ["P", "8f", 0.2184, 0.3686, 0.1348], ["O", "8f", 0.0041, 0.3248, 0.6348], ["O", "8f", 0.0857, 0.274, 0.1118], ["O", "8f", 0.0895, 0.4806, 0.1219], ["O", "8f", 0.1224, 0.1138, 0.9362], ["O", "8f", 0.1732, 0.1107, 0.3002], ["O", "8f", 0.2173, 0.1352, 0.7603], ["O", "8f", 0.2387, 0.1258, 0.4789]], "relaxed_in": "r²SCAN", "starting_structure": "a measured one from the Crystallography Open Database"}, "ground_state": {"method": "r²SCAN", "program": "dft", "energy_above_hull_meV_per_atom": 0, "band_gap_eV": 6.32, "magnetic_order": "none"}, "notes_on_the_results": {"notes": ["Spin–orbit coupling doesn't change the gap in r²SCAN on this structure, and so is taken not to change HSE06's."], "on_the_method": {"known_error": "In our tests on 19 crystals other than halides to which it gave over 6 eV, HSE06 missed the measured gap, mostly an edge of absorption, by 0.65 eV on average, and was usually too narrow."}}, "run_times": {"this_property": ["HSE06 single point with band energies (48 atoms, 12 k-points, bands at 3 k-points): 39 s on 16 vCPUs (AMD EPYC).", "r²SCAN+SOC single point with band energies (48 atoms, 16 k-points, with a search for the band edges over many further k-points): 45 s on 16 vCPUs (AMD EPYC).", "Together these used 22 vCPU-minutes.", "Of these, the runs added for a study of the band edges with spin–orbit coupling (methods run: r²SCAN+SOC) used 12 vCPU-minutes.", "A calculation may also rest on runs that weren't added for it."]}}